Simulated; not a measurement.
{"material": "amorphous Ge₁₇Se₆₄Te₁₉", "family": "infrared chalcogenide glasses", "design": {"base": "Se", "second": "Ge", "second_percent": 17, "third": "Te", "third_percent": 19, "fourth": null, "fourth_percent": 0}, "nominal_atomic_percent": {"Ge": 17.0, "Se": 64.0, "Te": 19.0}, "method": "A learned potential (a NEP) cooled 6 melts of about 100 atoms (starting temperature 1200 K) at 0.7 K/ps, under 0.3 GPa, and another, PET-MAD, annealed them. r²SCAN+rVV10 then relaxed each glass's atoms and volume at 0 K. The melts were cooled under a load, which was chosen to bring six trial glasses near their measured densities. So fast a quench leaves more disorder than a real glass has, and the composition may really crystallise or unmix. VASP then calculated the cells in r²SCAN+rVV10 at one k-point, without spin. A cell counts as relaxed if no force is over 0.15 eV/Å. A learned potential proposes how the ions follow a strain or a field, and directions in which it slides are pinned. That can leave one cell's modulus a fifth too high. The moduli are Voigt's averages, an upper bound. Neighbours are counted within 0.4 Å of the sum of their covalent radii but not across four-membered rings, and their means are over the atoms. The mean bond length averages each kind of bond's median. The formation energy is from the elements' crystals and molecules, whose runs had their own cutoff and k-meshes, with no correction. The electrons' responses are plain r²SCAN's. The spectrum is of independent electrons on a finer mesh, with the empty bands raised by HSE06's shift. Tauc's line is fitted where α is 100,000 to 400,000 per cm. The index is at 1550 nm, from that spectrum alone. The index leaves out the defects' absorption, below the Tauc gap or under 0.25 eV in r²SCAN. A nearly gapless cell's index can be a fifth from the others'.", "check_against_measurements": {"summary": "Against measurements on chalcogenide films and glasses, this method's mean error, and its root-mean-square error in a change, were: density 3% low and 4% (32 cases, and 1 with no value); Young's modulus 14% low and 20% (32 cases); index 7% high and 11% (18 cases); dielectric constant κ 4% high and 24% (8 cases, and 2 with no value); Tauc gap 22% low and 29% (27 cases). Over amorphous materials of all sorts, they were 1% high and 2% for 50 bond lengths, and 1% high and 13% for 53 coordination numbers. Between like materials the Tauc gap did no better than predicting no change. There were too few cases to judge dielectric constant κ. No formation energy or thermal conductivity was compared.", "properties": {"density": {"bar": "met", "least_change_taken_as_resolved": "10%"}, "Young's modulus": {"bar": "missed, with an error in a change of 20%, against a bar of 13% and 44% for predicting no change", "least_change_taken_as_resolved": "22%"}, "refractive index": {"bar": "missed, with an error in a change of 11%, against a bar of 3.5% and 22% for predicting no change", "least_change_taken_as_resolved": "13%"}, "mean bond length": {"bar": "missed, with an error in a change of 2.7% among films, against a bar of 2% and 22% for predicting no change", "least_change_taken_as_resolved": "4%"}, "mean coordination number": {"bar": "missed, with an error in a change of 13% (15% among films), against a bar of 10% and 69% for predicting no change", "least_change_taken_as_resolved": "17%"}}, "failed": {"Tauc gap, between like materials": "an error in a change of 29%, against a bar of 9% and 24% for predicting no change"}}, "remarks": ["Tauc's line is fitted to the cells' mean r²SCAN spectrum of independent electrons, raised by that much, where α is 100,000 to 400,000 cm⁻¹."], "density_g_per_cm3": {"mean": 4.54, "standard_error": 0.031, "cells": 6}, "youngs_modulus_gpa": {"mean": 14.856, "standard_error": 0.425, "cells": 6}, "refractive_index": {"mean": 2.895, "standard_error": 0.037, "cells": 4}, "tauc_gap_ev": {"mean": 1.25, "standard_error": 0.048, "cells": 4}, "mean_coordination": {"mean": 2.377, "standard_error": 0.011, "cells": 6}, "mean_bond_length_angstrom": {"mean": 2.449, "standard_error": 0.002, "cells": 6}, "formation_energy_ev_per_atom": {"mean": -0.06, "standard_error": 0.005, "cells": 6}, "reuss_lower_bound_on_youngs_modulus_gpa": 12.65, "neighbours": {"Ge": {"Se": {"number": 3.902, "median_distance_angstrom": 2.385}, "Te": {"number": 0.098, "median_distance_angstrom": 2.624}}, "Se": {"Ge": {"number": 1.036, "median_distance_angstrom": 2.385}, "Se": {"number": 0.505, "median_distance_angstrom": 2.359}, "Te": {"number": 0.461, "median_distance_angstrom": 2.572}}, "Te": {"Ge": {"number": 0.088, "median_distance_angstrom": 2.624}, "Se": {"number": 1.553, "median_distance_angstrom": 2.572}, "Te": {"number": 0.544, "median_distance_angstrom": 2.791}}}, "spectrum": {"note": "Near and below the gap it includes the defect states that so fast a quench leaves.", "photon_energy_ev": [0.2, 0.7, 1.2, 1.7, 2.2, 2.7, 3.2, 3.7, 4.2], "epsilon_2": [0.0, 5.521, 1.346, 2.222, 4.927, 7.534, 8.58, 8.215, 6.791]}, "notes_on_the_results": {"remarks": ["Cell 1 gave no response to a field. Its gap in r²SCAN is under 0.25 eV, which is too narrow for a finite field.", "Cell 2 gave no response to a field. Its gap in r²SCAN is under 0.25 eV, which is too narrow for a finite field.", "Cell 3 gave no response to a field. Its gap in r²SCAN is under 0.25 eV, which is too narrow for a finite field.", "Cell 4 gave no response to a field. Its gap in r²SCAN is under 0.25 eV, which is too narrow for a finite field.", "HSE06's highest filled and lowest empty levels at Γ, which may be a defect's, lie 0.27, 0.36, 0.23, 0.19 eV apart in the cells. It puts the six levels on each side of the gap 0.42 eV further apart, on average, than r²SCAN does.", "The cells' own indices are 2.810, 2.856, 2.944, 2.967, and those cells' mean density is 4.541 g/cm³."]}, "run_times": ["melt and quench on a learned NEP in LAMMPS, and an anneal on PET-MAD-S 1.6, 6 runs (100 atoms): 792 to 1,072 s each on 4 vCPUs (AMD EPYC, Intel Xeon).", "r²SCAN+rVV10 relaxation in VASP, 6 runs (100 atoms): 733 to 2,670 s each on 16 vCPUs (AMD EPYC).", "a step, with no result, 4 runs: 94 to 123 s each on 16 vCPUs (AMD EPYC, Intel Xeon).", "r²SCAN+rVV10 elastic constants in VASP, 6 runs (100 atoms): 1,085 to 1,662 s each on 16 vCPUs (AMD EPYC).", "HSE06 levels in VASP, 4 runs (100 atoms): 229 to 1,913 s each on 16 vCPUs (AMD EPYC).", "r²SCAN optical spectrum in VASP, 4 runs (100 atoms): 556 to 817 s each on 16 vCPUs (AMD EPYC)."]}